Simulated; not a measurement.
{"formula": "SrCu4Sn2", "space_group": "I4/mcm", "property": "optical response and colour of a metal", "method": {"name": "r²SCAN", "program": "dft", "known_error": "In our tests on 21 metals, its reflectance near 633 nm missed the measured one by 4 percentage points in the median, but by 19 to 28 in copper, TiN and AuAl₂, and in an earlier test by 38 in VN."}, "notes": ["The spectrum is that of independent particles, without local fields or spin–orbit coupling. The free electrons' damping isn't calculated, but taken as 0.1 eV. The transitions between bands are smeared by 0.1 eV, and their lifetimes, which would smooth peaks and dips, are left out.", "A reflectance is a flat surface's at normal incidence, and the colour is that of its mirror reflection in daylight. They and ε are means over polarisations. The film is free-standing and has that mean ε, and the sunlight is AM1.5G. The sphere is far smaller than the wavelength, and a value for a range is a mean over photon energy. The dip is the lowest clear local minimum from 390 to 750 nm, and its place is only rough.", "r²SCAN puts the filled d bands of Cu too high, so any transitions from them begin too low, in a true metal by some tenths of an eV.", "The lowest plasmon is taken as the first energy at which ε₁ rises through zero with an ε₂ under 2, or under 5 if that zero is sharp. The strongest peak of energy loss can lie far higher. Over 8 eV ε₁ often grazes zero, so the plasmon can be many eV wide, and another zero could have counted. Its energy hasn't been tested against measurement."], "structure": {"cell": {"a": 8.182, "c": 7.737}, "sites": [["Sr", "4a", 0, 0, 0.25], ["Cu", "16l", 0.1334, 0.6334, 0.1605], ["Sn", "8h", 0.3372, 0.8372, 0]], "relaxed_in": "r²SCAN", "starting_structure": "a calculated one from the Materials Project"}, "values": {"unscreened_plasma_energy_of_free_electrons_eV": 4.8, "least_unscreened_plasma_energy_over_polarisations_eV": 4.71, "polarisation_of_plasmon_and_onset": "none, as they are those of the mean ε", "lowest_plasmon_eV": 13.1, "interband_onset_eV": null, "reflectance_percent": {"450 nm": 53, "550 nm": 51, "633 nm": 50, "650 nm": 49}, "permittivity_at_633_nm": {"ε1": 5.1, "ε2": 18}, "dip_in_reflectance": {"wavelength_nm": 740, "reflectance_percent": 46}, "interband_ε2": {"0.5 eV": 27, "0.75 eV": 23, "1 eV": 19, "1.25 eV": 16, "1.5 eV": 13, "2 eV": 18, "3 eV": 16, "5 eV": 5.7}, "colour_CIELAB": {"L*": 76, "a*": 1, "b*": -2, "C*": 2}, "sunlight_absorbed_by_an_opaque_piece_percent": 44, "daylight_through_a_10_nm_film_percent": 25, "width_of_hyperbolic_range_eV": 0.0, "absorption_of_a_small_sphere_in_water_um2_per_um3": {"400 to 700 nm": 15, "700 to 1350 nm": 7.8}, "mean_interband_ε2_from_800_to_2500_nm": 19}, "ground_state": {"method": "r²SCAN", "program": "dft", "energy_above_hull_meV_per_atom": 34, "magnetic_order": "none"}, "notes_on_the_results": {"notes": ["The free electrons' plasma energy is 4.80 eV (4.7 across c and 5.0 along c). The mean ε₁ first rises through zero at 1.52 eV, but with an ε₂ of 13 that is too damped to count as a plasmon. The lowest zero that is sharp, or has little loss, is the plasmon at 13.10 eV.", "Up to 8 eV, the mean ε₂ of the transitions between bands has a local peak of 20 at 2.6 eV. It is already over 1 at 0.3 eV, the lowest energy that is looked at, so no onset is given. A clear window, in which it stays under 1 just above the plasmon, is looked for only where the plasmon lies under 5 eV.", "The absorption of a small sphere of it in water has no strong, clear peak between 0.5 and 5 eV, but rises to 90 μm² per μm³ by 5 eV. The sphere's plasmon needs ε₁ near −3.5 and a small ε₂.", "From 1.23 eV to 1.71 eV, ε₁ is negative for one polarisation and positive for another, and that is the widest of several such stretches. But to count as hyperbolic it has to be larger in size than ε₂ in both, and no such range is 0.05 eV wide. Within that stretch it comes nearest at 1.33 eV, where ε is −8.5 + 19i across c and 3.7 + 8.5i along c."]}, "run_times": {"this_property": ["r²SCAN single point with independent-particle optics (14 atoms, 256 k-points, 86 empty bands): 81 min on 4 vCPUs (AMD EPYC)."]}}